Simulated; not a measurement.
{"fragment": "CC(O)C(O)O", "formula": "C3O3", "face": "Cu(111)", "about": "Part of a network of reactions for the thermal atomic layer deposition of Cu on itself. The slab was cut from the crystal at rev-vdW-DF2's lattice (a = 3.608 Å), and is 6.2 Å thick, with its lowest 50% of atoms held. In rev-vdW-DF2's tests of this slab with Cl, CO and an adatom, a finer k-mesh than the energies' moved an energy of adsorption by up to 0.02 eV (1.4%), a wider cell (where the site was the same) by 0.03 eV (2.2%), and more held layers by 0.04 eV (3.0%), where the percentages are of those energies' mean size.", "method": "Plane-wave PAW DFT. rev-vdW-DF2 made the structures and vibrations, from starts that learned potentials proposed, and r²SCAN+rVV10, optB88-vdW and RPBE are single points on those structures. optB88-vdW is close kin to rev-vdW-DF2, so their agreement shows little, and RPBE has no dispersion, so it binds large fragments too weakly. A star marks what is adsorbed. Each fragment is alone in its cell on a clean face, where a film that grows is crowded and rough. Energies are electronic, with no zero-point energy unless they say so. The slab is Cu64, with its lowest 32 atoms held, in a cell of 0.90 nm² by 22.5 Å, with a dipole correction. Its k-mesh is 2×2 shifted for structures and 4×4 shifted for energies, which are extrapolated from a Gaussian smearing of 0.2 eV. Each energy had a search for lower electronic states. rev-vdW-DF2's also tested for a magnet, and the other methods have spin only where it found one. Free molecules and solids were relaxed in rev-vdW-DF2 too, in cells and meshes of their own, and each method has one cutoff for them and the slab. Atoms count as bonded within 1.22 times the sum of their covalent radii plus 0.1 Å, and hollows of different stacking aren't told apart. Wavenumbers are with the slab held still, so by the reduced mass the stretch of a bond to one of its atoms is too low, by up to about half where that atom is much the lighter.", "search": "The learned potential PET-MAD relaxed 112 starts, which were made by docking it at random sites. It then tried 96 changes to the lowest. Another learned potential relaxed 144 more starts. DFT relaxed 5 of the proposed structures.", "known_errors": ["Against 9 binding energies of H, O and small molecules on Ru, Rh and Ir, derived from measurements, the mean absolute error was 0.33 eV (29% of the mean size) in rev-vdW-DF2, 0.49 (43%) in r²SCAN+rVV10, 0.33 (29%) in optB88-vdW and 0.29 (25%) in RPBE. In rev-vdW-DF2, all of them were too strong. RPBE's error is mostly that of NH₃ and two alkanes, which it binds too weakly or not at all. In rev-vdW-DF2, 7 differences between them of over 0.2 eV (0.61 on average) were 25% off, and 100% had the right sign. So rev-vdW-DF2 missed our pass mark (0.2 eV and 25%, with differences under 50% off and 85% right in sign). Trends between faces are barely tested. No measured case had a halogen, a precursor or a large ligand, or was on Mo or a compound.", "No measured case had B, Si, P, a bare cluster or a C–C scission, and the error in an energy of formation grows with each atom.", "A random 75 early fragments were searched again, about three times as hard and from another seed. In rev-vdW-DF2 that found a state over 0.1 eV lower (3% of a mean formation energy) in 6 of them, by at most 0.8 eV. The larger ones among them had had about 50 to 65 starts on PET-MAD, where later ones have 112."], "first_starts_that_became_something_else_on_PET-MAD": {"CCO* + CO2*": 3, "OC(O)CCO*": 3, "cyclo[C(O)C(O)CO]*": 1, "cyclo[C(C(O)2)CO]*": 1}, "formation_energy_eV": {"reaction": "3 CH4(g) + 3 H2O(g) → CC(O)C(O)O* + 9 H2(g)", "rev-vdW-DF2": 7.16, "r²SCAN+rVV10": 7.52, "optB88-vdW": 6.96, "RPBE": 8.67, "range": "1.71 eV, 23% of their mean size (0.56 eV without RPBE)", "signs": "agree"}, "in_rev-vdW-DF2": {"bonded": "C to 3 Cu; O to 1 Cu (×2)", "bonds_to_the_slab_Å": {"C1–Cu(s)": [1.91, 1.91, 2.0], "O5–Cu(s)": [2.06], "O6–Cu(s)": [2.05]}, "own_bonds_Å": {"C1–C2": 1.45, "C2–O3": 1.21, "C2–C4": 1.6, "C4–O5": 1.27, "C4–O6": 1.27}, "bader_charge_e": -1.32, "bader_charges_e": {"C1": -0.57, "C2": 1.01, "O3": -1.04, "C4": 1.52, "O5": -1.12, "O6": -1.12}, "work_function_eV": {"clean": 5.02, "with_it": 6.13}, "d_band_centre_of_the_bonded_atoms_when_clean_eV": -2.44, "largest_move_of_a_slab_atom_Å": 0.19, "wavenumbers_cm-1": "63 78 113 172 185 249 281 348 415 421 520 693 717 756 991 1193 1427 1647", "poses_and_their_eV_above_it_on_the_structures_mesh": [["C to 3 Cu; O to 1 Cu (×2)", 0.0], ["C to 3 Cu; O to 1 Cu (×2)", 0.02], ["C to 3 Cu; C to 1 Cu; O to 1 Cu; O to 2 Cu", 0.07], ["C to 3 Cu; C to 1 Cu; O to 1 Cu; O to 2 Cu", 0.17], ["C to 3 Cu; C to 1 Cu; O to 2 Cu; O to 1 Cu (×2)", 0.2]], "structure_Å": "C1 0.00 0.00 1.25; C2 0.02 -0.70 2.52; O3 0.05 -0.31 3.67; C4 0.00 -2.25 2.13; O5 -1.14 -2.77 1.93; O6 1.13 -2.79 1.93; Cu(s) -1.33 0.80 0.14; Cu(s) 0.00 -1.39 -0.18; Cu(s) 1.33 0.81 0.14; Cu(s) -1.31 -3.69 0.09; Cu(s) 1.30 -3.68 0.09"}, "run_times": ["a search for a fragment's poses with the learned potential PET-MAD (70 atoms): 725 s on 16 vCPUs (AMD EPYC).", "relaxations with a learned potential, and not DFT (70 atoms): 28 s on one shared H100.", "rev-vdW-DF2 relaxation of a slab, 6 runs (64 to 70 atoms): 33 to 106 s each on 16 vCPUs (AMD EPYC, Intel Xeon).", "rev-vdW-DF2 single point on a slab, with a search for lower electronic states, 4 runs (64 to 70 atoms): 61 to 1,172 s each on 16 vCPUs (AMD EPYC, Intel Xeon).", "r²SCAN+rVV10 single point on a slab, with a search for lower electronic states, 2 runs (64 to 70 atoms): 156 to 181 s each on 16 vCPUs (AMD EPYC).", "optB88-vdW single point on a slab, with a search for lower electronic states, 2 runs (64 to 70 atoms): 51 to 132 s each on 16 vCPUs (AMD EPYC, Intel Xeon).", "RPBE single point on a slab, with a search for lower electronic states, 2 runs (64 to 70 atoms): 42 to 90 s each on 16 vCPUs (AMD EPYC, Intel Xeon).", "rev-vdW-DF2 force constants of an adsorbate by finite differences in the DFT code (70 atoms): 1,352 s on 16 vCPUs (Intel Xeon)."]}